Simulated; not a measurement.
{"material": "amorphous Si₄₂S₅₈", "nominal_atomic_percent": {"S": 58.0, "Si": 42.0}, "how_its_cells_were_made": "A learned potential (a NEP) cooled 6 melts of about 100 atoms (starting temperature 1200 K) at 0.7 K/ps, under 0.3 GPa, and another, PET-MAD, annealed them. VASP, in r²SCAN+rVV10 without spin, then relaxed each glass's atoms and volume at 0 K. The melts were cooled under a load, which was chosen to bring six trial glasses near their measured densities. So fast a quench leaves more disorder than a real glass has, and the composition may really crystallise or unmix.", "cell": "Number 1 of 6. One cell's values scatter about the glass's.", "atoms_in_the_cell": {"S": 58, "Si": 42}, "structure": {"method": "A learned potential's quench, last relaxed in r²SCAN+rVV10 by our DFT code.", "cubic_cell_side_angstrom": 14.062, "positions_angstrom": {"S": [[4.07, 1.26, 13.3], [11.46, 12.21, 10.71], [5.66, 1.73, 10.21], [13.34, 10.72, 13.97], [12.52, 13.67, 8.03], [0.74, 11.46, 6.9], [6.84, 3.75, 1.04], [0.31, 10.04, 10.0], [10.96, 0.88, 0.99], [11.59, 10.23, 7.75], [8.57, 8.14, 0.97], [7.48, 9.39, 3.76], [9.24, 12.79, 7.74], [8.01, 5.87, 3.76], [3.99, 2.17, 6.92], [2.16, 2.37, 10.31], [0.7, 13.36, 10.98], [4.89, 11.82, 3.61], [3.95, 13.26, 8.73], [13.47, 2.97, 2.15], [6.04, 13.04, 12.22], [7.24, 4.37, 10.29], [2.57, 13.39, 5.26], [3.94, 4.46, 12.76], [6.43, 13.88, 5.6], [5.47, 6.87, 2.0], [0.04, 8.0, 7.14], [8.82, 7.64, 10.42], [4.0, 10.13, 10.03], [12.61, 1.71, 10.8], [13.18, 13.04, 2.68], [8.21, 11.16, 10.61], [1.0, 2.18, 13.3], [13.09, 5.08, 13.7], [9.69, 12.62, 3.47], [8.57, 5.64, 13.3], [1.89, 11.0, 2.59], [2.27, 8.71, 13.4], [11.26, 7.97, 12.57], [12.95, 6.39, 2.96], [5.61, 7.21, 11.62], [7.14, 3.1, 6.86], [11.19, 1.5, 4.27], [6.46, 6.97, 8.19], [12.74, 9.67, 3.29], [6.36, 10.85, 7.64], [1.33, 4.54, 4.79], [6.99, 11.42, 0.92], [5.95, 0.67, 1.87], [0.18, 6.65, 11.27], [2.1, 5.27, 1.7], [10.61, 4.6, 11.05], [3.53, 5.12, 9.38], [3.49, 7.01, 6.44], [9.04, 0.55, 11.17], [2.55, 1.91, 2.54], [1.71, 7.94, 3.9], [10.45, 4.27, 1.95]], "Si": [[11.13, 12.15, 8.6], [12.84, 13.74, 10.15], [11.45, 2.5, 2.43], [12.44, 11.17, 1.81], [4.3, 11.22, 8.2], [4.71, 5.83, 7.75], [8.16, 1.84, 12.69], [7.49, 12.21, 8.88], [2.64, 10.47, 6.58], [2.97, 11.44, 4.44], [7.38, 7.56, 2.66], [3.85, 6.03, 11.3], [4.57, 1.55, 3.24], [5.98, 1.3, 7.06], [13.17, 7.11, 13.07], [11.27, 13.88, 2.98], [2.85, 2.67, 12.3], [10.11, 11.46, 1.67], [9.91, 6.46, 11.85], [7.04, 6.47, 10.2], [4.95, 3.78, 4.03], [0.32, 8.81, 0.25], [0.58, 1.41, 11.37], [5.93, 0.01, 8.99], [7.54, 2.11, 2.47], [2.74, 3.91, 3.26], [0.67, 9.24, 2.59], [5.91, 1.11, 12.23], [8.65, 12.62, 0.19], [4.57, 13.73, 4.55], [2.22, 9.02, 9.72], [0.97, 6.03, 3.32], [8.3, 10.03, 1.88], [8.69, 0.92, 0.75], [12.52, 4.81, 1.64], [13.72, 9.95, 7.97], [2.09, 7.57, 11.56], [8.66, 4.06, 11.88], [5.2, 3.89, 6.38], [2.16, 8.35, 7.45], [6.35, 5.02, 2.65], [8.16, 12.82, 11.96]]}}, "density": {"method": "The volume that VASP's r²SCAN+rVV10 gave after the learned potential's quench.", "known_error": "It was about 4% under the measured density in 32 chalcogenide glasses and films.", "g_per_cm3": 1.81}, "thermal_conductivity": {"method": "Calculated by the harmonic theory of Allen and Feldman, in r²SCAN+rVV10 without spin, by our plane-wave PAW DFT code. That relaxed the cell's atoms again at its volume, to 0.003 eV/Å, and found its force constants by perturbation theory, at 300 eV and Γ. They were interpolated to 4×4×4 wavevectors, with the long-ranged forces of the Born charges. A mode's diffusivity sums its couplings to the others by the heat flux, and we gave that sum's delta function a Gaussian's standard deviation of 0.85 meV, which is four spacings of the lower half of the modes. The modes have Bose–Einstein statistics, and the structure is frozen at every temperature. Anharmonicity, the long free paths of sound waves, any electrons' heat and a film's interfaces are left out.", "known_error": "It usually reads low, and it failed its check on changes. For about 35 chalcogenide glasses and films at room temperature, it gave a median of about 0.75 of the measured value, and 0.6 to 1.15 for eight in ten. Most bulk selenides read about 0.7, as did Ge₂Sb₂Te₅, the best-measured film, while one laboratory's films and two Te-rich glasses mostly read high. It followed the changes among bulk Ge–Ga–Se glasses, but among like tellurides it did worse than assuming none. Other temperatures are unchecked, and many such glasses soften or crystallise below 600 K.", "at_300_k_w_per_m_k": 0.305, "along_x_y_and_z_at_300_k_w_per_m_k": [0.316, 0.391, 0.207], "by_temperature_w_per_m_k": {"100 K": 0.212, "150 K": 0.253, "200 K": 0.278, "250 K": 0.294, "300 K": 0.305, "400 K": 0.317, "500 K": 0.324, "600 K": 0.327}}, "dielectric_response": {"method": "Perturbation theory in r²SCAN+rVV10 by our DFT code, on one shifted k-point, with the ions' part from the harmonic modes at Γ. One soft mode can dominate that part in a cell.", "known_error": "These weren't checked against measurements, and defect levels in a quenched cell's gap can inflate them. In 99 chalcogenide cells the electronic constant was a median 6% above that of a method in VASP, and the static one 9%.", "electronic_dielectric_constant": 4.22, "static_dielectric_constant": 5.64, "mean_born_charges_e": {"S": -1.33, "Si": 1.83}}, "run_times": ["r²SCAN+rVV10 relaxation, perturbation theory with a field and Allen–Feldman sums in our DFT code (100 atoms): 451 s on 16 vCPUs (AMD EPYC)."]}